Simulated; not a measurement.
{"formula": "C19H24N4O2", "space_group": "P1", "property": "band gap under pressure", "method": {"name": "r²SCAN+rVV10, from cells of slightly less and more volume with the shape and atoms relaxed, at 0 K", "program": "dft", "known_error": "In our tests of r²SCAN on nine mostly stiff crystals without moments, the gap's dE/d ln V was on average 1.0 eV from the measured one and its dE/dP 7 meV per GPa, though a soft crystal's error per GPa can be many times that."}, "notes": ["Its molecules, chains or layers are only weakly bound to one another, so the modulus, and any slope per GPa, is rough.", "The remaining notes are on the crystal's structure and ground state.", "In a crystal of molecules, the gap in r²SCAN+rVV10 was typically 35 to 45% narrower than by G₀W₀ in our tests."], "caution": "The crystal's structure or ground state is in some doubt; see the notes after the results.", "values": {"gap_slope_with_pressure_meV_per_GPa": -80.4, "gap_slope_with_log_volume_eV": 1.05, "least_direct_gap_slope_with_log_volume_eV": 1.07, "hydrostatic_bulk_modulus_GPa": 13.0}, "structure": {"cell": {"a": 4.592, "b": 9.151, "c": 10.539, "alpha": 76.66, "beta": 84.83, "gamma": 77.16}, "sites": [["C", "1a", 0, 0, 0], ["C", "1a", 0.0308, 0.3341, 0.5514], ["C", "1a", 0.0736, 0.2119, 0.4735], ["C", "1a", 0.1433, 0.8367, 0.8465], ["C", "1a", 0.1465, 0.9803, 0.3319], ["C", "1a", 0.1813, 0.0971, 0.9319], ["C", "1a", 0.2545, 0.2175, 0.3593], ["C", "1a", 0.2892, 0.1031, 0.2889], ["C", "1a", 0.3267, 0.9335, 0.7782], ["C", "1a", 0.3459, 0.0637, 0.8208], ["C", "1a", 0.695, 0.3855, 0.063], ["C", "1a", 0.734, 0.4759, 0.8245], ["C", "1a", 0.7067, 0.5872, 0.5896], ["C", "1a", 0.7684, 0.6252, 0.2654], ["C", "1a", 0.7871, 0.7636, 0.0353], ["C", "1a", 0.8068, 0.4803, 0.4933], ["C", "1a", 0.9276, 0.0896, 0.5143], ["C", "1a", 0.964, 0.9745, 0.4449], ["C", "1a", 0.9791, 0.8691, 0.958], ["H", "1a", 0.1468, 0.677, 0.1662], ["H", "1a", 0.1485, 0.5693, 0.367], ["H", "1a", 0.1263, 0.735, 0.8136], ["H", "1a", 0.1797, 0.8893, 0.2787], ["H", "1a", 0.2444, 0.3645, 0.5611], ["H", "1a", 0.1949, 0.1992, 0.9645], ["H", "1a", 0.3534, 0.4347, 0.925], ["H", "1a", 0.3744, 0.3101, 0.3268], ["H", "1a", 0.36, 0.5133, 0.7218], ["H", "1a", 0.4322, 0.108, 0.201], ["H", "1a", 0.4538, 0.907, 0.6915], ["H", "1a", 0.5393, 0.4408, 0.1305], ["H", "1a", 0.4893, 0.1396, 0.7691], ["H", "1a", 0.5418, 0.6862, 0.5417], ["H", "1a", 0.565, 0.829, 0.0562], ["H", "1a", 0.6098, 0.4469, 0.4671], ["H", "1a", 0.7409, 0.2613, 0.1009], ["H", "1a", 0.7577, 0.6823, 0.9784], ["H", "1a", 0.9034, 0.4247, 0.0593], ["H", "1a", 0.787, 0.0836, 0.603], ["H", "1a", 0.8989, 0.6297, 0.6092], ["H", "1a", 0.8477, 0.8807, 0.478], ["H", "1a", 0.8738, 0.0244, 0.0875], ["H", "1a", 0.9507, 0.2893, 0.6504], ["O", "1a", 0.4963, 0.6259, 0.2648], ["O", "1a", 1.0019, 0.4836, 0.8246], ["N", "1a", 0.5744, 0.4283, 0.9345], ["N", "1a", 0.581, 0.516, 0.7125], ["N", "1a", 0.9247, 0.6843, 0.1583], ["N", "1a", 0.9287, 0.5638, 0.3744]], "relaxed_in": "r²SCAN+rVV10", "starting_structure": "a measured one from the Crystallography Open Database"}, "ground_state": {"method": "r²SCAN+rVV10", "program": "dft", "energy_above_hull_meV_per_atom": 125, "band_gap_eV": 3.94, "magnetic_order": "none"}, "notes_on_the_results": {"notes": ["With 2% less and more volume (steps of 0.02 in ln V), and the shape and atoms relaxed, the pressure changes by +0.29 and −0.24 GPa, which is a bulk modulus of 13.0 GPa. Each 1% of volume changes a by 0.21%, b by 0.47% and c by 0.23%, and the angles too.", "The r²SCAN+rVV10 gap changes by −20 meV when squeezed and by +22 meV when stretched, so dE/d ln V is 1.05 eV and dE/dP is −80.4 meV per GPa.", "The least direct gap changes by −21 meV when squeezed and by +22 meV when stretched, so its dE/d ln V is 1.07 eV and its dE/dP is −82.5 meV per GPa.", "The remaining notes are on the crystal's structure and ground state.", "The crystal's relaxation moved far from the starting structure.", "Its volume ends 8% smaller than in the measured structure from which it began. The calculation leaves out thermal and zero-point expansion."]}, "run_times": {"this_property": ["r²SCAN+rVV10 relaxation in a fixed cell, 11 runs (49 atoms, 96 k-points): from 51 s (1 step) to 3.3 min (5 steps) on 16 vCPUs, summing to 21 min.", "r²SCAN+rVV10 single point with band energies, 3 runs (49 atoms, 24 k-points, bands at 44 k-points): 14 to 28 s each on 16 vCPUs, summing to 66 s.", "Together these used 5.8 vCPU-hours."]}}